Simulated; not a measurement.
{"material": "RuB₂ on AlGaAs₂(001)", "family": "metallic compounds on III–V and II–VI semiconductors", "design": {"semiconductor": "AlGaAs2", "face": "(001)", "contact": "RuB2"}, "name": "RuB₂ on AlGaAs₂(001)", "semiconductor": "AlGaAs2", "semiconductor_face": "(001)", "contact": "RuB2", "contact_structure": "relaxed from COD 1510818", "contact_space_group": "Pmmn", "spin": "none, so any magnetic order is left out", "terminating_element": null, "segregated_element": null, "method": "Periodic cells of alternating semiconductor and contact, each with two interfaces and its own orientation of the contact, which takes the strain. The learned potential PET-MAD chose each cell's endings and arrangement. Our DFT code then relaxed all but the semiconductor's middle in r²SCAN (PAW, 480 eV). A barrier joins r²SCAN's Fermi level to the bulk's HSE06 band edges through the electrostatic potential in that middle, with spin–orbit coupling in the valence edge. It and the interface energy are means of the cell's two interfaces. The interface energy is against the bulk semiconductor and the strained contact, whose strain energy is the learned potential's, at the chemical potentials given, and against the pure element for any added atoms. A relaxation has settled once its forces are under 0.12 eV/Å and the next step promises under 0.03 eV, or once they are under 0.35 eV/Å and two steps have gained under 0.03 eV.", "check_against_measurements": {"summary": "This method failed its comparison with measurements on such contacts. Against 47 published barriers of cleanly laid contacts on III–V crystals, nearly all pure metals and two on an antimony-covered face, it was 0.30 eV off (root mean square), and 0.19 eV too low on average. The difference between two contacts on one crystal was 0.22 eV off, which is worse than the 0.17 eV of predicting none, though the difference between two semiconductors under one metal did beat that. These compounds, the ordered alloys and interface energies are unchecked. So these values are this method's, and aren't known to be a real contact's.", "properties": {}}, "notes": ["arsenic's chemical potential is against its layers as r²SCAN relaxed them, which lie much further apart than in grey arsenic", "every interface is clean and at 0 K; the search lets the outer 3 to 4 Å of each crystal mix, which for a reactive metal can take up most or all of the contact, as that may be only 11 Å thick", "the search is short and can miss the lowest arrangement, and the barriers have no image lowering or band bending", "the k-mesh is shifted to leave out the zone's centre, so states at a band's very edge aren't sampled; a negative barrier means that the Fermi level lies in the band, and its size is rough", "VASP supplied the band edges' small steps from the k-mesh to the true extrema, and the spin–orbit shift", "AlGaAs₂ is an ordered crystal, which stands for the alloy with equal parts", "a parent compound's calculated gap is 0.2 to 0.4 eV too narrow, so this crystal's is probably narrower than the real alloy's"], "electron_barrier_eV": 0.95, "hole_barrier_eV": 0.79, "hse06_band_gap_eV": 1.74, "interface_energy_J_per_m2": 1.6, "values_are": "means over the cells", "cells_without_a_result": 0, "barrier_standard_error_eV": 0.11, "barrier_standard_error_is": "from the difference between a cell's two interfaces", "chemical_potentials_against_the_elements_eV": {"Al": -0.71, "Ga": -0.71, "As": -0.36, "Ru": -0.47, "B": -0.23}, "cells": [{"contact_face": "(001)", "contact_strains_percent": [1.9, -1.0], "area_angstrom2": 80.6, "formula": "Al27As45B72Ga21Ru44", "electron_barrier_eV": 0.96, "hole_barrier_eV": 0.78, "interface_energy_J_per_m2": 1.58, "rough_electron_barriers_at_the_semiconductors_upper_and_lower_faces_from_the_field_in_its_middle_eV": [0.74, 1.18], "k_mesh": [6, 2, 1], "largest_force_eV_per_angstrom": 0.088, "relaxation_settled": true, "thickest_mixed_layer_angstrom": 0.2, "contact_atoms": 116, "contact_atoms_over_3.6_angstrom_from_the_semiconductors": 74, "structure_from_the_learned_potential": {"lattice_angstrom": [[4.015, 4.015, 0.0], [-12.044, 8.029, 0.0], [-0.34, 2.42, 38.952]], "species": ["B", "B", "B", "B", "B", "B", "B", "B", "B", "B", "B", "B", "B", "B", "B", "B", "B", "B", "B", "B", "B", "B", "B", "B", "Ru", "Ru", "Ru", "Ru", "Ru", "Ru", "Ru", "Ru", "Ru", "Al", "Ru", "Ru", "As", "As", "Al", "As", "Al", "As", "Ga", "As", "Al", "Al", "Al", "As", "As", "As", "As", "As", "Ga", "Ga", "Ga", "Ga", "Ga", "As", "As", "As", "As", "As", "Al", "Al", "Al", "Al", "Al", "As", "As", "As", "As", "As", "Ga", "Ga", "Ga", "Ga", "Ga", "As", "As", "As", "As", "As", "Al", "Al", "Al", "Al", "Al", "As", "As", "As", "As", "As", "Ga", "Ga", "Ga", "Ga", "Ga", "As", "As", "As", "As", "As", "Al", "Al", "Al", "Al", "Al", "As", "As", "As", "As", "As", "Ga", "Ga", "Ga", "Ga", "Ga", "As", "As", "As", "As", "Al", "As", "Al", "Al", "Al", "Al", "Al", "Ru", "Ru", "Ru", "Ru", "Ru", "Ru", "Ru", "Ru", "Ru", "B", "B", "B", "B", "B", "B", "B", "B", "B", "B", "B", "B", "B", "B", "B", "B", "B", "B", "B", "B", "B", "B", "B", "B", "Ru", "Ru", "Ru", "Ru", "Ru", "Ru", "Ru", "Ru", "Ru", "Ru", "Ru", "Ru", "B", "B", "B", "B", "B", "B", "B", "B", "B", "B", "B", "B", "B", "B", "B", "B", "B", "B", "B", "B", "B", "B", "B", "B", "Ru", "Ru", "Ru", "Ru", "Ru", "Ru", "Ru", "Ru", "Ru", "Ru", "Ru", "Ru"], "cartesian_positions_angstrom": [[0.199, 1.501, -15.566], [-1.126, 2.824, -15.57], [-4.459, 6.15, -15.537], [-2.438, 8.17, -15.535], [2.204, 3.509, -15.551], [0.892, 4.829, -15.55], [-1.126, 6.848, -15.536], [-6.48, 8.188, -15.497], [-9.814, 7.518, -15.494], [-3.141, 4.831, -15.527], [-8.487, 6.198, -15.487], [-7.808, 9.506, -15.484], [3.567, 4.176, -14.464], [-3.824, 7.485, -14.43], [-2.5, 2.21, -14.479], [-3.755, 3.445, -14.451], [-5.791, 5.524, -14.402], [-0.482, 4.18, -14.426], [1.556, 2.132, -14.4], [-5.09, 8.848, -14.368], [-7.186, 10.882, -14.37], [-1.756, 5.474, -14.387], [-7.108, 6.815, -14.341], [-9.191, 8.899, -14.321], [-0.484, 2.177, -13.659], [-9.165, 6.869, -13.58], [-7.124, 8.85, -13.575], [-1.794, 7.511, -13.6], [-3.761, 5.466, -13.594], [1.547, 4.164, -13.606], [-7.84, 11.703, -12.502], [-4.416, 8.114, -12.495], [-1.158, 4.748, -12.504], [-3.361, 2.387, -12.498], [-6.404, 6.082, -12.44], [-9.912, 9.722, -12.353], [-3.233, 4.46, -11.286], [-2.382, 7.924, -11.231], [-0.17, 2.653, -11.219], [2.196, 3.964, -11.167], [-7.822, 9.802, -10.959], [-6.218, 7.979, -10.939], [-8.442, 6.024, -10.879], [-10.088, 7.807, -10.852], [-1.747, 5.883, -9.849], [-5.787, 5.915, -9.654], [-10.137, 9.912, -9.465], [-0.316, 2.118, -8.647], [0.307, 6.033, -8.602], [-7.902, 5.932, -8.452], [-7.95, 10.039, -8.476], [-3.775, 5.986, -8.372], [-0.044, 4.117, -7.159], [-0.081, 0.073, -7.157], [-8.04, 7.992, -7.113], [-3.988, 3.898, -7.076], [-3.997, 7.977, -7.011], [-10.076, 8.044, -5.712], [-1.974, 8.03, -5.636], [-6.042, 8.025, -5.655], [1.965, 4.014, -5.686], [-1.99, 4.011, -5.644], [-6.022, 10.037, -4.256], [-2.007, 6.022, -4.256], [-6.022, 6.022, -4.256], [-10.037, 10.037, -4.256], [-2.007, 2.007, -4.256], [-8.029, 6.022, -2.844], [0.0, 6.022, -2.844], [-4.015, 6.022, -2.844], [-8.029, 10.037, -2.844], [0.0, 2.007, -2.844], [-8.029, 8.029, -1.422], [-4.015, 4.015, -1.422], [-4.015, 8.029, -1.422], [0.0, 0.0, -1.422], [0.0, 4.015, -1.422], [-10.037, 8.029, 0.0], [-2.007, 8.029, 0.0], [-6.022, 8.029, 0.0], [2.007, 4.015, 0.0], [-2.007, 4.015, 0.0], [-6.022, 10.037, 1.411], [-2.007, 6.022, 1.411], [-6.022, 6.022, 1.411], [-10.037, 10.037, 1.411], [-2.007, 2.007, 1.411], [-8.029, 6.022, 2.822], [0.0, 6.022, 2.822], [-4.015, 6.022, 2.822], [-8.029, 10.037, 2.822], [0.0, 2.007, 2.822], [-8.029, 8.029, 4.245], [-4.015, 4.015, 4.245], [-4.015, 8.029, 4.245], [0.0, 0.0, 4.245], [0.0, 4.015, 4.245], [-10.037, 8.055, 5.674], [-2.001, 7.993, 5.682], [-6.024, 8.062, 5.672], [2.007, 4.017, 5.682], [-2.01, 3.97, 5.679], [-6.006, 6.028, 7.02], [-1.965, 5.96, 7.082], [-6.075, 10.081, 7.086], [-9.976, 10.053, 7.097], [-2.043, 1.98, 7.124], [0.028, 1.966, 8.426], [-8.032, 6.078, 8.393], [-3.998, 5.971, 8.437], [-8.019, 10.078, 8.632], [-0.034, 5.973, 8.647], [-3.996, 8.058, 9.697], [-0.19, 3.838, 9.941], [-7.961, 7.968, 9.957], [-4.198, 4.061, 9.98], [-0.041, 0.112, 9.999], [-5.853, 7.759, 11.223], [-6.245, 4.231, 11.405], [-9.939, 8.146, 11.402], [-2.212, 3.711, 11.407], [-0.957, 0.714, 12.235], [0.717, 3.114, 12.276], [-5.723, 9.827, 12.381], [-2.52, 6.073, 12.402], [-5.952, 6.034, 13.334], [-9.031, 9.543, 13.329], [-3.183, 2.394, 13.381], [-4.164, 7.904, 13.386], [-0.844, 4.567, 13.445], [-7.36, 11.339, 13.482], [1.869, 3.928, 14.457], [-0.124, 1.935, 14.486], [-6.783, 8.618, 14.577], [-1.476, 7.228, 14.578], [-3.479, 5.268, 14.59], [-8.787, 6.557, 14.598], [-4.766, 8.56, 15.328], [-3.501, 7.288, 15.33], [-10.126, 9.859, 15.326], [3.915, 3.904, 15.328], [-8.861, 8.61, 15.352], [-6.769, 6.546, 15.374], [-2.15, 1.975, 15.351], [-0.152, 3.947, 15.347], [-6.814, 10.64, 15.365], [-5.518, 5.267, 15.388], [-3.421, 3.231, 15.382], [-1.454, 5.225, 15.374], [2.535, 3.256, 16.432], [0.534, 1.255, 16.442], [1.246, 4.581, 16.447], [-0.776, 2.562, 16.453], [-7.48, 9.25, 16.47], [-6.154, 7.921, 16.481], [-0.791, 6.61, 16.474], [-2.122, 7.931, 16.48], [-8.143, 5.927, 16.493], [-4.145, 5.909, 16.487], [-9.468, 7.264, 16.488], [-2.813, 4.58, 16.491], [-9.501, 9.279, 17.342], [-0.778, 4.585, 17.323], [-4.138, 7.926, 17.331], [-7.491, 11.28, 17.32], [-2.779, 2.567, 17.353], [-6.146, 5.92, 17.378], [1.89, 3.908, 18.54], [-1.462, 7.26, 18.542], [-8.828, 6.596, 18.557], [-0.118, 1.9, 18.54], [-3.471, 5.25, 18.543], [-6.823, 8.6, 18.552], [-10.143, 9.92, 19.4], [-1.442, 5.236, 19.381], [-4.798, 8.585, 19.397], [-8.135, 11.923, 19.399], [-3.454, 3.225, 19.385], [-6.808, 6.581, 19.406], [-8.838, 8.614, 19.404], [-0.131, 3.923, 19.386], [-3.484, 7.274, 19.388], [-6.833, 10.62, 19.403], [-2.138, 1.911, 19.391], [-5.492, 5.262, 19.398], [2.541, 3.259, 20.511], [-0.806, 6.603, 20.491], [-8.173, 5.938, 20.51], [0.534, 1.248, 20.505], [-2.809, 4.593, 20.482], [-6.165, 7.948, 20.509], [-7.47, 9.254, 20.517], [1.235, 4.562, 20.5], [-2.119, 7.913, 20.496], [-9.479, 7.247, 20.517], [-0.771, 2.556, 20.495], [-4.127, 5.911, 20.487], [-9.491, 9.27, 21.369], [-0.788, 4.582, 21.331], [-4.138, 7.926, 21.345], [-7.483, 11.275, 21.37], [-2.796, 2.577, 21.334], [-6.144, 5.921, 21.346], [1.884, 3.904, 22.585], [-1.475, 7.262, 22.554], [-8.825, 6.597, 22.585], [-0.119, 1.886, 22.567], [-3.481, 5.249, 22.506], [-6.821, 8.602, 22.59]]}, "structure_relaxed_in_r2scan": {"lattice_angstrom": [[4.015, 4.015, 0.0], [-12.044, 8.029, 0.0], [-0.311, 2.421, 38.95]], "species": ["B", "B", "B", "B", "B", "B", "B", "B", "B", "B", "B", "B", "B", "B", "B", "B", "B", "B", "B", "B", "B", "B", "B", "B", "Ru", "Ru", "Ru", "Ru", "Ru", "Ru", "Ru", "Ru", "Ru", "Al", "Ru", "Ru", "As", "As", "Al", "As", "Al", "As", "Ga", "As", "Al", "Al", "Al", "As", "As", "As", "As", "As", "Ga", "Ga", "Ga", "Ga", "Ga", "As", "As", "As", "As", "As", "Al", "Al", "Al", "Al", "Al", "As", "As", "As", "As", "As", "Ga", "Ga", "Ga", "Ga", "Ga", "As", "As", "As", "As", "As", "Al", "Al", "Al", "Al", "Al", "As", "As", "As", "As", "As", "Ga", "Ga", "Ga", "Ga", "Ga", "As", "As", "As", "As", "As", "Al", "Al", "Al", "Al", "Al", "As", "As", "As", "As", "As", "Ga", "Ga", "Ga", "Ga", "Ga", "As", "As", "As", "As", "Al", "As", "Al", "Al", "Al", "Al", "Al", "Ru", "Ru", "Ru", "Ru", "Ru", "Ru", "Ru", "Ru", "Ru", "B", "B", "B", "B", "B", "B", "B", "B", "B", "B", "B", "B", "B", "B", "B", "B", "B", "B", "B", "B", "B", "B", "B", "B", "Ru", "Ru", "Ru", "Ru", "Ru", "Ru", "Ru", "Ru", "Ru", "Ru", "Ru", "Ru", "B", "B", "B", "B", "B", "B", "B", "B", "B", "B", "B", "B", "B", "B", "B", "B", "B", "B", "B", "B", "B", "B", "B", "B", "Ru", "Ru", "Ru", "Ru", "Ru", "Ru", "Ru", "Ru", "Ru", "Ru", "Ru", "Ru"], "cartesian_positions_angstrom": [[0.186, 1.501, -15.538], [-1.144, 2.837, -15.544], [-4.475, 6.149, -15.53], [-2.461, 8.169, -15.54], [2.197, 3.513, -15.53], [0.874, 4.838, -15.53], [-1.132, 6.851, -15.531], [-6.502, 8.183, -15.496], [-9.828, 7.515, -15.486], [-3.151, 4.829, -15.525], [-8.496, 6.196, -15.489], [-7.827, 9.505, -15.469], [3.564, 4.187, -14.448], [-3.841, 7.484, -14.434], [-2.524, 2.226, -14.444], [-3.769, 3.445, -14.428], [-5.823, 5.523, -14.402], [-0.497, 4.182, -14.395], [1.543, 2.133, -14.372], [-5.108, 8.841, -14.399], [-7.194, 10.875, -14.364], [-1.776, 5.467, -14.399], [-7.125, 6.81, -14.34], [-9.211, 8.899, -14.295], [-0.501, 2.183, -13.642], [-9.183, 6.852, -13.59], [-7.126, 8.825, -13.569], [-1.83, 7.507, -13.612], [-3.77, 5.488, -13.604], [1.545, 4.178, -13.583], [-7.838, 11.684, -12.5], [-4.457, 8.155, -12.514], [-1.268, 4.712, -12.438], [-3.464, 2.359, -12.484], [-6.398, 6.08, -12.404], [-9.939, 9.742, -12.305], [-3.389, 4.44, -11.259], [-2.434, 7.893, -11.234], [-0.21, 2.704, -11.176], [2.215, 3.998, -11.16], [-7.84, 9.803, -10.928], [-6.212, 7.983, -10.929], [-8.451, 6.041, -10.859], [-10.129, 7.825, -10.824], [-1.632, 5.783, -9.973], [-5.739, 5.867, -9.668], [-10.148, 9.921, -9.449], [-0.329, 2.131, -8.62], [0.331, 6.05, -8.602], [-7.857, 5.943, -8.448], [-7.952, 10.031, -8.452], [-3.693, 5.966, -8.429], [-0.026, 4.135, -7.146], [-0.078, 0.082, -7.15], [-8.027, 7.988, -7.089], [-3.974, 3.908, -7.078], [-3.972, 7.951, -7.037], [-10.075, 8.04, -5.712], [-1.966, 8.034, -5.641], [-6.016, 8.021, -5.665], [1.973, 4.013, -5.678], [-1.982, 4.013, -5.641], [-6.022, 10.037, -4.256], [-2.007, 6.022, -4.256], [-6.022, 6.022, -4.256], [-10.037, 10.037, -4.256], [-2.007, 2.007, -4.256], [-8.029, 6.022, -2.844], [0.0, 6.022, -2.844], [-4.015, 6.022, -2.844], [-8.029, 10.037, -2.844], [0.0, 2.007, -2.844], [-8.029, 8.029, -1.422], [-4.015, 4.015, -1.422], [-4.015, 8.029, -1.422], [0.0, 0.0, -1.422], [0.0, 4.015, -1.422], [-10.037, 8.029, 0.0], [-2.007, 8.029, 0.0], [-6.022, 8.029, 0.0], [2.007, 4.015, 0.0], [-2.007, 4.015, 0.0], [-6.022, 10.037, 1.411], [-2.007, 6.022, 1.411], [-6.022, 6.022, 1.411], [-10.037, 10.037, 1.411], [-2.007, 2.007, 1.411], [-8.029, 6.022, 2.822], [0.0, 6.022, 2.822], [-4.015, 6.022, 2.822], [-8.029, 10.037, 2.822], [0.0, 2.007, 2.822], [-8.029, 8.029, 4.245], [-4.015, 4.015, 4.245], [-4.015, 8.029, 4.245], [0.0, 0.0, 4.245], [0.0, 4.015, 4.245], [-10.04, 8.052, 5.661], [-2.003, 7.992, 5.669], [-6.028, 8.062, 5.659], [2.008, 4.021, 5.667], [-2.014, 3.984, 5.666], [-6.028, 6.026, 7.009], [-1.974, 5.968, 7.085], [-6.089, 10.078, 7.082], [-9.962, 10.054, 7.079], [-2.062, 1.992, 7.1], [0.021, 1.991, 8.362], [-8.05, 6.085, 8.376], [-4.018, 5.967, 8.408], [-8.029, 10.072, 8.628], [-0.03, 5.986, 8.646], [-4.048, 8.053, 9.678], [-0.269, 3.836, 9.89], [-8.004, 7.958, 9.975], [-4.213, 4.081, 9.985], [-0.077, 0.151, 9.959], [-5.884, 7.742, 11.224], [-6.279, 4.266, 11.332], [-9.987, 8.177, 11.402], [-2.22, 3.766, 11.399], [-0.919, 0.624, 12.242], [0.695, 3.131, 12.292], [-5.707, 9.833, 12.368], [-2.491, 6.121, 12.402], [-6.0, 6.017, 13.353], [-8.946, 9.489, 13.321], [-3.22, 2.476, 13.377], [-4.148, 7.904, 13.372], [-0.84, 4.596, 13.453], [-7.294, 11.328, 13.52], [1.859, 3.901, 14.47], [-0.125, 1.928, 14.49], [-6.739, 8.638, 14.618], [-1.494, 7.214, 14.617], [-3.44, 5.273, 14.611], [-8.802, 6.544, 14.622], [-4.732, 8.563, 15.348], [-3.504, 7.285, 15.34], [-10.099, 9.831, 15.303], [3.917, 3.896, 15.351], [-8.83, 8.619, 15.364], [-6.751, 6.544, 15.387], [-2.179, 1.985, 15.339], [-0.155, 3.929, 15.367], [-6.8, 10.63, 15.423], [-5.51, 5.281, 15.393], [-3.432, 3.209, 15.404], [-1.45, 5.215, 15.405], [2.55, 3.257, 16.449], [0.539, 1.248, 16.445], [1.239, 4.566, 16.465], [-0.784, 2.553, 16.462], [-7.47, 9.249, 16.5], [-6.132, 7.909, 16.506], [-0.786, 6.6, 16.505], [-2.119, 7.942, 16.505], [-8.114, 5.93, 16.508], [-4.146, 5.905, 16.499], [-9.452, 7.268, 16.512], [-2.812, 4.564, 16.512], [-9.5, 9.285, 17.339], [-0.778, 4.567, 17.348], [-4.123, 7.923, 17.356], [-7.486, 11.287, 17.351], [-2.774, 2.544, 17.363], [-6.131, 5.92, 17.396], [1.897, 3.91, 18.558], [-1.455, 7.255, 18.564], [-8.818, 6.596, 18.574], [-0.113, 1.901, 18.554], [-3.461, 5.237, 18.564], [-6.812, 8.596, 18.57], [-10.138, 9.921, 19.41], [-1.441, 5.237, 19.402], [-4.793, 8.587, 19.407], [-8.136, 11.931, 19.416], [-3.452, 3.224, 19.406], [-6.8, 6.581, 19.418], [-8.826, 8.612, 19.412], [-0.12, 3.916, 19.405], [-3.473, 7.263, 19.404], [-6.822, 10.614, 19.419], [-2.128, 1.909, 19.41], [-5.48, 5.256, 19.414], [2.55, 3.253, 20.524], [-0.793, 6.591, 20.509], [-8.156, 5.927, 20.518], [0.548, 1.243, 20.514], [-2.797, 4.585, 20.502], [-6.151, 7.94, 20.522], [-7.466, 9.257, 20.526], [1.238, 4.561, 20.518], [-2.118, 7.912, 20.514], [-9.478, 7.251, 20.523], [-0.768, 2.559, 20.511], [-4.123, 5.908, 20.503], [-9.482, 9.267, 21.376], [-0.782, 4.573, 21.353], [-4.137, 7.921, 21.358], [-7.481, 11.275, 21.38], [-2.789, 2.568, 21.353], [-6.141, 5.915, 21.356], [1.896, 3.914, 22.611], [-1.447, 7.266, 22.564], [-8.814, 6.593, 22.582], [-0.103, 1.888, 22.579], [-3.453, 5.253, 22.536], [-6.805, 8.597, 22.595]]}}, {"contact_face": "(001)", "contact_strains_percent": [4.3, -3.3], "area_angstrom2": 80.6, "formula": "Al25As42B72Ga20Ru40", "electron_barrier_eV": 0.94, "hole_barrier_eV": 0.8, "interface_energy_J_per_m2": 1.61, "k_mesh": [4, 4, 1], "largest_force_eV_per_angstrom": 0.107, "relaxation_settled": true, "thickest_mixed_layer_angstrom": 0.3, "contact_atoms": 112, "contact_atoms_over_3.6_angstrom_from_the_semiconductors": 58, "structure_from_the_learned_potential": {"lattice_angstrom": [[4.015, 8.029, 0.0], [-8.029, 4.015, 0.0], [2.136, -4.081, 37.029]], "species": ["B", "B", "B", "B", "B", "B", "B", "B", "B", "B", "B", "B", "B", "B", "B", "B", "B", "B", "B", "B", "B", "B", "B", "B", "Ru", "Ru", "Ru", "Ru", "Ru", "Ru", "As", "As", "Ru", "As", "Ru", "Ru", "Al", "Al", "Al", "Al", "Al", "As", "As", "As", "As", "As", "Ga", "Ga", "Ga", "Ga", "Ga", "As", "As", "As", "As", "As", "Al", "Al", "Al", "Al", "Al", "As", "As", "As", "As", "As", "Ga", "Ga", "Ga", "Ga", "Ga", "As", "As", "As", "As", "As", "Al", "Al", "Al", "Al", "Al", "As", "As", "As", "As", "As", "Ga", "Ga", "Ga", "Ga", "Ga", "As", "As", "As", "As", "As", "Al", "Al", "Al", "Al", "Al", "As", "As", "As", "As", "As", "Ga", "Ga", "Ga", "Ga", "Al", "As", "As", "Ga", "As", "As", "Ru", "Al", "Al", "Al", "Al", "Ru", "Ru", "Ru", "Ru", "Ru", "Ru", "B", "B", "B", "B", "B", "B", "B", "B", "B", "B", "B", "B", "B", "B", "B", "B", "B", "B", "B", "B", "B", "B", "B", "B", "Ru", "Ru", "Ru", "Ru", "Ru", "Ru", "Ru", "Ru", "Ru", "Ru", "Ru", "Ru", "B", "B", "B", "B", "B", "B", "B", "B", "B", "B", "B", "B", "B", "B", "B", "B", "B", "B", "B", "B", "B", "B", "B", "B", "Ru", "Ru", "Ru", "Ru", "Ru", "Ru", "Ru", "Ru", "Ru", "Ru", "Ru", "Ru"], "cartesian_positions_angstrom": [[1.23, 2.628, -14.383], [-5.152, 5.826, -14.379], [-3.824, 8.52, -14.362], [1.53, 9.179, -14.338], [-1.434, 7.313, -14.34], [-2.771, 4.65, -14.344], [3.926, 7.981, -14.333], [-0.112, 9.999, -14.326], [-1.146, 3.826, -14.335], [2.57, 5.335, -14.337], [-2.46, 11.176, -14.319], [0.215, 6.499, -14.319], [1.54, 4.15, -13.354], [-0.092, 4.971, -13.301], [-4.134, 6.982, -13.284], [2.88, 6.857, -13.261], [-1.152, 8.849, -13.253], [1.242, 7.66, -13.252], [0.191, 1.494, -13.251], [-2.771, 9.646, -13.249], [-3.826, 3.497, -13.244], [-1.408, 2.311, -13.226], [-5.418, 4.301, -13.228], [-2.533, 6.163, -13.223], [-5.978, 6.241, -12.483], [-4.642, 8.892, -12.455], [-0.672, 6.893, -12.446], [0.751, 9.628, -12.433], [-3.252, 11.642, -12.428], [-1.978, 4.23, -12.401], [0.681, 4.246, -11.44], [2.318, 7.779, -11.385], [-3.433, 6.559, -11.367], [-2.218, 8.672, -11.361], [-4.545, 4.053, -11.332], [-0.533, 1.962, -11.283], [-2.617, 2.645, -10.155], [-6.065, 5.58, -10.014], [-1.864, 5.454, -9.961], [2.045, 5.839, -9.9], [-1.928, 10.592, -9.885], [-3.989, 6.032, -8.619], [-0.062, 1.966, -8.63], [-3.972, 10.056, -8.526], [0.023, 5.983, -8.494], [-0.069, 10.061, -8.358], [3.952, 8.046, -7.14], [0.051, 3.941, -7.132], [-3.974, 8.027, -7.134], [-4.011, 4.07, -7.038], [-0.011, 7.996, -7.039], [-6.065, 4.042, -5.679], [2.042, 3.998, -5.69], [2.002, 8.026, -5.653], [-1.966, 4.018, -5.677], [-2.019, 8.018, -5.654], [-2.007, 10.037, -4.256], [-6.022, 6.022, -4.256], [2.007, 6.022, -4.256], [-2.007, 2.007, -4.256], [-2.007, 6.022, -4.256], [0.0, 10.037, -2.844], [-4.015, 6.022, -2.844], [-4.015, 10.037, -2.844], [0.0, 2.007, -2.844], [0.0, 6.022, -2.844], [-4.015, 4.015, -1.422], [-4.015, 8.029, -1.422], [0.0, 0.0, -1.422], [0.0, 4.015, -1.422], [0.0, 8.029, -1.422], [-6.022, 4.015, 0.0], [2.007, 4.015, 0.0], [2.007, 8.029, 0.0], [-2.007, 4.015, 0.0], [-2.007, 8.029, 0.0], [-2.007, 10.037, 1.411], [-6.022, 6.022, 1.411], [2.007, 6.022, 1.411], [-2.007, 2.007, 1.411], [-2.007, 6.022, 1.411], [0.0, 10.037, 2.822], [-4.015, 6.022, 2.822], [-4.015, 10.037, 2.822], [0.0, 2.007, 2.822], [0.0, 6.022, 2.822], [-4.015, 4.015, 4.245], [-4.015, 8.029, 4.245], [0.0, 0.0, 4.245], [0.0, 4.015, 4.245], [0.0, 8.029, 4.245], [-6.021, 4.028, 5.674], [2.014, 4.003, 5.691], [2.015, 8.011, 5.66], [-2.007, 4.005, 5.67], [-2.023, 8.039, 5.683], [-1.972, 1.982, 7.058], [-2.054, 6.016, 7.068], [2.014, 6.019, 7.084], [-2.037, 10.064, 7.084], [-6.002, 6.013, 7.116], [0.018, 9.971, 8.422], [-0.042, 6.002, 8.464], [0.017, 1.982, 8.523], [-4.041, 10.094, 8.545], [-4.002, 5.968, 8.584], [-0.108, 7.98, 9.886], [-0.026, 4.025, 9.885], [-3.948, 8.045, 9.913], [-3.92, 3.86, 9.916], [-0.071, 0.047, 10.051], [2.011, 4.155, 11.318], [1.709, 8.544, 11.432], [-5.85, 3.651, 11.446], [-2.083, 8.199, 11.495], [-1.872, 4.053, 11.489], [0.062, 0.137, 12.57], [-3.631, 2.39, 12.632], [-5.019, 9.94, 12.71], [-6.745, 6.339, 12.733], [-1.855, 6.11, 12.874], [-2.494, 9.849, 13.725], [-1.157, 2.527, 13.767], [-5.216, 4.453, 13.787], [-3.887, 7.234, 13.812], [0.25, 5.138, 13.822], [1.541, 7.874, 13.818], [-0.402, 7.113, 14.545], [-3.272, 5.242, 14.551], [-7.07, 3.742, 14.549], [-1.932, 7.888, 14.583], [-1.718, 4.476, 14.596], [-0.632, 0.588, 14.591], [-4.602, 2.538, 14.625], [-4.396, 9.138, 14.656], [-3.05, 1.783, 14.65], [-5.713, 6.436, 14.662], [0.756, 3.224, 14.664], [2.068, 5.918, 14.678], [-1.67, 9.421, 15.656], [-3.298, 10.257, 15.677], [-1.977, 2.943, 15.685], [-4.331, 4.098, 15.682], [-3.034, 6.782, 15.693], [-0.619, 5.58, 15.7], [0.676, 8.247, 15.699], [-0.344, 2.105, 15.699], [-5.984, 4.907, 15.71], [-4.676, 7.602, 15.72], [1.025, 4.752, 15.731], [2.318, 7.445, 15.741], [-7.847, 4.17, 16.568], [-1.164, 7.498, 16.605], [-2.494, 4.869, 16.605], [-3.835, 2.165, 16.613], [-5.155, 9.543, 16.641], [-6.513, 6.83, 16.641], [-2.493, 9.854, 17.775], [1.511, 7.849, 17.794], [-3.844, 7.188, 17.786], [0.188, 5.17, 17.79], [-5.172, 4.503, 17.777], [-1.163, 2.504, 17.78], [-0.632, 0.562, 18.651], [-4.652, 2.568, 18.652], [2.043, 5.92, 18.677], [-1.97, 7.919, 18.657], [0.702, 3.236, 18.674], [-3.311, 5.253, 18.653], [-7.04, 3.76, 18.646], [-3.021, 1.754, 18.655], [-4.355, 9.12, 18.673], [-0.347, 7.104, 18.661], [-5.696, 6.435, 18.672], [-1.685, 4.438, 18.655], [2.331, 7.447, 19.739], [-1.686, 9.447, 19.732], [0.993, 4.765, 19.746], [-3.023, 6.78, 19.739], [-0.348, 2.09, 19.732], [-4.359, 4.098, 19.724], [-3.307, 10.264, 19.733], [0.702, 8.257, 19.742], [-4.648, 7.591, 19.744], [-0.633, 5.58, 19.741], [-5.99, 4.909, 19.725], [-1.973, 2.907, 19.732], [-7.845, 4.173, 20.606], [-3.837, 2.166, 20.598], [-5.172, 9.527, 20.62], [-1.155, 7.517, 20.618], [-6.507, 6.846, 20.621], [-2.499, 4.847, 20.608], [-2.514, 9.843, 21.809], [1.522, 7.845, 21.806], [-3.836, 7.194, 21.802], [0.171, 5.159, 21.804], [-5.186, 4.508, 21.772], [-1.154, 2.499, 21.797]]}, "structure_relaxed_in_r2scan": {"lattice_angstrom": [[4.015, 8.029, 0.0], [-8.029, 4.015, 0.0], [2.133, -4.113, 37.029]], "species": ["B", "B", "B", "B", "B", "B", "B", "B", "B", "B", "B", "B", "B", "B", "B", "B", "B", "B", "B", "B", "B", "B", "B", "B", "Ru", "Ru", "Ru", "Ru", "Ru", "Ru", "As", "As", "Ru", "As", "Ru", "Ru", "Al", "Al", "Al", "Al", "Al", "As", "As", "As", "As", "As", "Ga", "Ga", "Ga", "Ga", "Ga", "As", "As", "As", "As", "As", "Al", "Al", "Al", "Al", "Al", "As", "As", "As", "As", "As", "Ga", "Ga", "Ga", "Ga", "Ga", "As", "As", "As", "As", "As", "Al", "Al", "Al", "Al", "Al", "As", "As", "As", "As", "As", "Ga", "Ga", "Ga", "Ga", "Ga", "As", "As", "As", "As", "As", "Al", "Al", "Al", "Al", "Al", "As", "As", "As", "As", "As", "Ga", "Ga", "Ga", "Ga", "Al", "As", "As", "Ga", "As", "As", "Ru", "Al", "Al", "Al", "Al", "Ru", "Ru", "Ru", "Ru", "Ru", "Ru", "B", "B", "B", "B", "B", "B", "B", "B", "B", "B", "B", "B", "B", "B", "B", "B", "B", "B", "B", "B", "B", "B", "B", "B", "Ru", "Ru", "Ru", "Ru", "Ru", "Ru", "Ru", "Ru", "Ru", "Ru", "Ru", "Ru", "B", "B", "B", "B", "B", "B", "B", "B", "B", "B", "B", "B", "B", "B", "B", "B", "B", "B", "B", "B", "B", "B", "B", "B", "Ru", "Ru", "Ru", "Ru", "Ru", "Ru", "Ru", "Ru", "Ru", "Ru", "Ru", "Ru"], "cartesian_positions_angstrom": [[1.217, 2.646, -14.399], [-5.157, 5.844, -14.38], [-3.812, 8.542, -14.366], [1.529, 9.198, -14.35], [-1.455, 7.338, -14.343], [-2.774, 4.679, -14.346], [3.917, 8.01, -14.352], [-0.118, 10.027, -14.321], [-1.145, 3.842, -14.354], [2.578, 5.362, -14.35], [-2.457, 11.206, -14.322], [0.207, 6.532, -14.339], [1.574, 4.167, -13.353], [-0.082, 5.007, -13.323], [-4.153, 7.003, -13.279], [2.88, 6.882, -13.26], [-1.15, 8.864, -13.224], [1.219, 7.682, -13.256], [0.166, 1.532, -13.264], [-2.761, 9.687, -13.239], [-3.83, 3.522, -13.212], [-1.413, 2.344, -13.231], [-5.421, 4.313, -13.216], [-2.542, 6.18, -13.23], [-6.007, 6.237, -12.491], [-4.615, 8.958, -12.458], [-0.675, 6.88, -12.443], [0.744, 9.64, -12.433], [-3.27, 11.676, -12.435], [-1.946, 4.27, -12.414], [0.667, 4.291, -11.444], [2.296, 7.813, -11.37], [-3.426, 6.578, -11.361], [-2.265, 8.682, -11.324], [-4.512, 4.138, -11.304], [-0.554, 1.972, -11.269], [-2.673, 2.68, -10.157], [-6.164, 5.523, -10.023], [-1.825, 5.476, -9.953], [2.075, 5.862, -9.882], [-1.847, 10.595, -9.893], [-4.006, 5.977, -8.666], [-0.1, 1.962, -8.634], [-3.929, 10.048, -8.539], [0.066, 5.968, -8.471], [-0.058, 10.02, -8.317], [3.956, 8.031, -7.133], [0.045, 3.92, -7.116], [-3.99, 8.014, -7.156], [-4.004, 4.044, -7.032], [-0.008, 7.967, -7.012], [-6.064, 4.04, -5.676], [2.041, 3.994, -5.689], [2.011, 8.02, -5.646], [-1.967, 4.018, -5.667], [-2.035, 8.008, -5.662], [-2.007, 10.037, -4.256], [-6.022, 6.022, -4.256], [2.007, 6.022, -4.256], [-2.007, 2.007, -4.256], [-2.007, 6.022, -4.256], [0.0, 10.037, -2.844], [-4.015, 6.022, -2.844], [-4.015, 10.037, -2.844], [0.0, 2.007, -2.844], [0.0, 6.022, -2.844], [-4.015, 4.015, -1.422], [-4.015, 8.029, -1.422], [0.0, 0.0, -1.422], [0.0, 4.015, -1.422], [0.0, 8.029, -1.422], [-6.022, 4.015, 0.0], [2.007, 4.015, 0.0], [2.007, 8.029, 0.0], [-2.007, 4.015, 0.0], [-2.007, 8.029, 0.0], [-2.007, 10.037, 1.411], [-6.022, 6.022, 1.411], [2.007, 6.022, 1.411], [-2.007, 2.007, 1.411], [-2.007, 6.022, 1.411], [0.0, 10.037, 2.822], [-4.015, 6.022, 2.822], [-4.015, 10.037, 2.822], [0.0, 2.007, 2.822], [0.0, 6.022, 2.822], [-4.015, 4.015, 4.245], [-4.015, 8.029, 4.245], [0.0, 0.0, 4.245], [0.0, 4.015, 4.245], [0.0, 8.029, 4.245], [-6.02, 4.033, 5.663], [2.011, 4.012, 5.686], [2.018, 8.016, 5.645], [-2.004, 4.009, 5.666], [-2.019, 8.043, 5.671], [-1.967, 1.981, 7.054], [-2.029, 6.025, 7.067], [2.015, 6.035, 7.083], [-2.035, 10.067, 7.079], [-5.99, 6.018, 7.11], [0.022, 9.968, 8.397], [-0.023, 6.031, 8.474], [0.029, 1.974, 8.519], [-4.042, 10.121, 8.538], [-3.98, 5.996, 8.554], [-0.113, 8.011, 9.921], [-0.003, 4.026, 9.853], [-3.935, 8.067, 9.895], [-3.919, 3.882, 9.883], [-0.047, 0.055, 10.07], [2.034, 4.166, 11.314], [1.693, 8.661, 11.473], [-5.824, 3.658, 11.435], [-2.094, 8.314, 11.509], [-1.821, 4.101, 11.463], [0.068, 0.15, 12.601], [-3.575, 2.629, 12.663], [-5.058, 9.961, 12.703], [-6.718, 6.337, 12.714], [-1.8, 6.176, 12.866], [-2.538, 9.839, 13.742], [-1.164, 2.489, 13.783], [-5.258, 4.411, 13.782], [-3.901, 7.219, 13.793], [0.253, 5.139, 13.826], [1.562, 7.866, 13.825], [-0.41, 7.119, 14.521], [-3.28, 5.223, 14.507], [-7.091, 3.721, 14.588], [-1.953, 7.882, 14.569], [-1.714, 4.475, 14.568], [-0.643, 0.578, 14.637], [-4.621, 2.498, 14.596], [-4.423, 9.126, 14.647], [-3.085, 1.767, 14.621], [-5.724, 6.41, 14.66], [0.765, 3.217, 14.65], [2.06, 5.897, 14.684], [-1.692, 9.405, 15.667], [-3.317, 10.245, 15.706], [-1.995, 2.927, 15.698], [-4.348, 4.09, 15.688], [-3.047, 6.764, 15.689], [-0.622, 5.572, 15.703], [0.659, 8.229, 15.695], [-0.352, 2.094, 15.721], [-5.996, 4.897, 15.731], [-4.686, 7.577, 15.722], [1.023, 4.736, 15.738], [2.304, 7.426, 15.76], [-7.859, 4.154, 16.593], [-1.182, 7.479, 16.593], [-2.504, 4.852, 16.583], [-3.853, 2.156, 16.59], [-5.164, 9.519, 16.644], [-6.525, 6.811, 16.642], [-2.505, 9.844, 17.768], [1.513, 7.836, 17.792], [-3.848, 7.172, 17.778], [0.18, 5.16, 17.784], [-5.183, 4.495, 17.774], [-1.172, 2.493, 17.772], [-0.649, 0.555, 18.658], [-4.662, 2.558, 18.646], [2.025, 5.91, 18.676], [-1.979, 7.909, 18.648], [0.683, 3.232, 18.674], [-3.32, 5.239, 18.643], [-7.042, 3.748, 18.653], [-3.025, 1.738, 18.65], [-4.36, 9.102, 18.674], [-0.346, 7.096, 18.652], [-5.699, 6.426, 18.671], [-1.687, 4.426, 18.646], [2.326, 7.433, 19.747], [-1.69, 9.435, 19.727], [0.987, 4.757, 19.749], [-3.022, 6.765, 19.736], [-0.356, 2.079, 19.734], [-4.356, 4.085, 19.72], [-3.32, 10.253, 19.731], [0.69, 8.248, 19.741], [-4.656, 7.578, 19.741], [-0.645, 5.575, 19.74], [-5.998, 4.899, 19.726], [-1.991, 2.9, 19.731], [-7.85, 4.159, 20.607], [-3.851, 2.154, 20.594], [-5.182, 9.511, 20.617], [-1.163, 7.509, 20.613], [-6.52, 6.831, 20.616], [-2.506, 4.833, 20.603], [-2.527, 9.836, 21.792], [1.528, 7.842, 21.816], [-3.84, 7.18, 21.801], [0.174, 5.157, 21.814], [-5.18, 4.502, 21.774], [-1.168, 2.487, 21.795]]}}], "notes_on_the_results": {"notes": ["the chemical potentials given are in the middle of the range that the two crystals allow; the search could add or remove atoms at those, as if from a reservoir, and the interface energy includes what that gained; had the two crystals been their only source, with pure elements left over, the same cells would give about 2.6 J/m², or less if those elements reacted in turn"]}, "run_times": ["structure search with the learned potential PET-MAD, 7 runs (128 to 243 atoms): 971 to 1,572 s each on 16 vCPUs (AMD EPYC, Intel Xeon).", "r²SCAN relaxation in our DFT code, 2 runs (199 to 209 atoms): 265 to 322 s each on 16 vCPUs (AMD EPYC).", "r²SCAN single point in our DFT code (209 atoms): 343 s on 60 vCPUs (AMD EPYC).", "r²SCAN single point in our DFT code (199 atoms): 230 s on 60 vCPUs (AMD EPYC)."]}